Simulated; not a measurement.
{"material": "amorphous Si₃₅Sr₂₄Ti₂₂Al₁₉ oxide", "nominal_atomic_percent": {"Al": 7.13, "O": 62.48, "Si": 13.13, "Sr": 9.01, "Ti": 8.26}, "how_its_cells_were_made": "The learned potential PET-MAD-S 1.6 cooled 6 melts of about 99 atoms (starting temperature 3700 to 4400 K) at 80 to 97 K/ps, with its pressure corrected to DFT's, to 45% of their starting temperature, and then to 300 K in a few ps. VASP, in r²SCAN+rVV10 without spin, then relaxed each glass's atoms and volume at 0 K. Springs kept the hot anions from pairing. So fast a quench leaves more disorder than a real glass has, and the composition may really crystallise or unmix.", "cell": "Number 3 of 6. One cell's values scatter about the glass's.", "atoms_in_the_cell": {"Al": 8, "O": 63, "Si": 13, "Sr": 9, "Ti": 8}, "structure": {"method": "A learned potential's quench, last relaxed in r²SCAN+rVV10 by our DFT code.", "cubic_cell_side_angstrom": 11.365, "positions_angstrom": {"Al": [[6.41, 7.08, 5.59], [2.83, 2.83, 3.35], [5.34, 1.93, 0.67], [5.55, 8.4, 2.68], [0.32, 6.89, 2.47], [2.13, 7.43, 4.65], [11.29, 5.28, 9.43], [0.03, 3.94, 3.92]], "O": [[6.26, 2.28, 10.62], [0.97, 6.73, 9.76], [3.54, 9.92, 0.96], [8.18, 3.79, 10.03], [7.98, 10.64, 8.26], [9.36, 0.6, 2.15], [6.31, 8.54, 1.07], [1.19, 2.56, 4.03], [6.24, 11.08, 6.11], [6.1, 8.43, 6.68], [3.23, 1.01, 2.95], [1.12, 10.1, 2.13], [2.76, 4.68, 3.83], [8.3, 1.05, 4.41], [10.42, 3.88, 8.69], [4.87, 9.93, 3.28], [10.41, 6.22, 7.21], [1.12, 4.98, 7.89], [3.11, 0.5, 6.51], [1.1, 6.57, 5.7], [1.56, 11.34, 11.29], [10.55, 0.56, 7.87], [6.43, 7.71, 3.99], [3.86, 1.15, 0.25], [2.24, 2.58, 7.73], [4.28, 7.38, 2.05], [1.59, 8.73, 11.19], [8.62, 7.72, 8.22], [8.43, 9.64, 2.8], [2.08, 3.2, 1.66], [8.11, 5.06, 7.81], [11.2, 4.21, 5.64], [8.69, 9.8, 5.48], [5.16, 5.26, 3.31], [5.06, 3.29, 1.68], [3.77, 7.02, 5.09], [1.79, 2.35, 10.46], [3.2, 0.55, 9.13], [0.38, 4.5, 11.01], [10.97, 5.42, 3.02], [8.71, 1.14, 10.38], [8.18, 6.75, 5.8], [6.02, 6.44, 10.7], [3.46, 4.72, 6.87], [9.75, 6.16, 10.0], [1.97, 6.99, 2.94], [8.07, 8.18, 10.73], [10.1, 3.01, 3.08], [4.54, 3.0, 4.28], [5.81, 5.44, 5.92], [11.1, 10.87, 4.16], [7.92, 6.42, 1.35], [11.06, 8.27, 3.41], [8.16, 2.77, 1.05], [11.18, 7.15, 0.84], [7.07, 3.25, 3.54], [10.51, 8.64, 10.09], [5.98, 0.56, 1.6], [1.85, 9.19, 4.61], [8.3, 2.42, 7.8], [4.86, 2.27, 7.79], [3.04, 5.49, 0.69], [3.15, 4.44, 9.53]], "Si": [[5.57, 3.69, 3.16], [1.96, 10.0, 0.75], [7.03, 7.25, 0.31], [2.64, 1.02, 10.56], [8.86, 3.78, 8.52], [8.82, 6.44, 7.22], [2.54, 4.15, 8.06], [9.23, 7.67, 9.74], [7.85, 2.43, 10.89], [0.6, 9.6, 3.64], [3.49, 1.44, 7.75], [0.3, 5.47, 6.5], [0.34, 7.75, 10.8]], "Sr": [[5.65, 4.38, 9.1], [6.45, 2.09, 5.86], [3.89, 7.52, 11.02], [0.4, 1.27, 2.03], [7.92, 10.5, 0.65], [0.74, 1.27, 6.15], [8.73, 7.36, 3.48], [9.62, 4.85, 0.88], [4.19, 9.89, 5.64]], "Ti": [[4.16, 5.21, 5.24], [7.32, 9.85, 6.7], [9.11, 10.78, 3.95], [4.33, 11.23, 2.14], [8.58, 2.1, 2.88], [8.99, 0.74, 8.5], [3.47, 5.83, 2.4], [2.04, 3.96, 0.01]]}}, "density": {"method": "The volume that VASP's r²SCAN+rVV10 gave after the learned potential's quench.", "known_error": "It was 4% from the measured density (root mean square) in 45 oxide glasses and dense films.", "g_per_cm3": 3.12}, "thermal_conductivity": {"method": "Calculated by the harmonic theory of Allen and Feldman, in r²SCAN+rVV10 without spin, by our plane-wave PAW DFT code. That relaxed the cell's atoms again at its volume, to 0.003 eV/Å, and found its force constants by perturbation theory, at 500 eV and Γ. They were interpolated to 4×4×4 wavevectors, with the long-ranged forces of the Born charges. A mode's diffusivity sums its couplings to the others by the heat flux, and we gave that sum's delta function a Gaussian's standard deviation of 1.3 meV, which is four spacings of the lower half of the modes. The modes have Bose–Einstein statistics, and the structure is frozen at every temperature. Anharmonicity, the long free paths of sound waves, any electrons' heat and a film's interfaces are left out.", "known_error": "It usually reads low, and it failed its check on films. For about 55 bulk oxide glasses at room temperature, it gave a median 0.8 of the measured value, and 0.65 to 1.1 for eight in ten. About a quarter of those were measured as diffusivities, which we multiplied by our own heat capacities. For 19 oxide and nitride films the median was 0.8 too, but that range was 0.5 to 1.6, and it predicted the changes between one laboratory's films no better than assuming none. In–Zn and In–Ga–Zn oxides read 0.45 to 0.75, and no oxide of Hf or Zr could be checked. Other temperatures are nearly unchecked, and the cold values can be much lower still, as Si₃N₄'s was at 100 K.", "at_300_k_w_per_m_k": 0.724, "along_x_y_and_z_at_300_k_w_per_m_k": [0.728, 0.751, 0.693], "by_temperature_w_per_m_k": {"100 K": 0.369, "150 K": 0.507, "200 K": 0.603, "250 K": 0.673, "300 K": 0.724, "400 K": 0.792, "500 K": 0.832, "600 K": 0.858}}, "dielectric_response": {"method": "Perturbation theory in r²SCAN+rVV10 by our DFT code, on a shifted 2×2×2 mesh, with the ions' part from the harmonic modes at Γ. One soft mode can dominate that part in a cell.", "known_error": "These weren't themselves checked against measurements. In 356 oxide cells both constants were a median 2% above those of a method in VASP, whose static constant erred by about 25% against measured oxides. That one was 1.6 to 1.8 times too high for five of nine films with much La or Zr, and only 0.4 to 0.6 of the four highest measured constants, those of Nb₂O₅, SrTa₂O₆, LaLuO₃ and a bismuth borate.", "electronic_dielectric_constant": 2.8, "static_dielectric_constant": 8.55, "mean_born_charges_e": {"Al": 2.81, "O": -1.85, "Si": 3.2, "Sr": 2.47, "Ti": 3.82}}, "run_times": ["r²SCAN+rVV10 relaxation, perturbation theory with a field and Allen–Feldman sums in our DFT code (101 atoms): 487 s on 16 vCPUs (AMD EPYC)."]}